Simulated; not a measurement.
{"formula": "BaCuCoF6", "space_group": "C2", "property": "infrared spectrum", "method": {"name": "r²SCAN+U (U = 2.3 eV on Co), from the harmonic vibrations at Γ and the Born charges, with those charges from Berry phases, and with the electronic permittivity in HSE06", "program": "dft", "known_error": "In our tests of r²SCAN on 200 measured infrared and Raman lines of 41 crystals, half of the frequencies were within 1.6% and nine in ten within 7%, soft ones worst, but no intensity was compared with a measurement; none of those tests was on a magnet."}, "notes": ["In our tests HSE06's electronic permittivity was 5% below the measured one in MnO, and 7 to 25% below PBEsol+U's in four oxides.", "By symmetry, the optical modes are 11A + 13B, seen in both Raman and infrared spectra.", "Only a few kinds of bond are examined in naming a mode's motion, so it may also stretch others.", "The lines are at their harmonic, transverse frequencies. Stability away from Γ wasn't calculated. Intensities are areas, averaged over directions and for a mole of the formula as it's written. A relative one has the largest as 100. Brackets give the direction of the field that is absorbed. Only the main shares of the kinetic energy are given.", "The remaining notes are on the crystal's structure and ground state.", "r²SCAN+U can choose the wrong magnetic order, or give one to a crystal that really has none."], "caution": "Some of these results are doubtful; see the notes after them.", "structure": {"cell": {"a": 5.585, "b": 8.995, "c": 5.589, "beta": 92.92}, "sites": [["Ba", "2a", 0, 0, 0], ["Cu", "2b", 0, 0.6809, 0.5], ["Co", "2b", 0, 0.3393, 0.5], ["F", "4c", 0.138, 0.5218, 0.688], ["F", "4c", 0.1752, 0.2085, 0.7382], ["F", "4c", 0.1843, 0.8271, 0.6789]], "relaxed_in": "r²SCAN+U (U = 2.3 eV on Co)", "starting_structure": "a calculated one from the Alexandria database"}, "values": {"infrared_active_lines": 24, "strongest_line_cm-1": 362, "its_intensity_km_per_mol": 326, "total_intensity_km_per_mol": 1866, "highest_polar_longitudinal_frequency_cm-1": 519, "lines": [{"frequency_cm-1": 72, "symmetry": "B (⊥ b)", "relative_intensity": 19, "raman_active": true, "kinetic_energy": "F 65%, Ba 32%"}, {"frequency_cm-1": 90, "symmetry": "A (∥ b)", "relative_intensity": 25, "raman_active": true, "kinetic_energy": "Ba 55%, F 33%"}, {"frequency_cm-1": 95, "symmetry": "B (⊥ b)", "relative_intensity": 4, "raman_active": true, "kinetic_energy": "F 46%, Ba 27%, Cu 18%"}, {"frequency_cm-1": 106, "symmetry": "A (∥ b)", "relative_intensity": 1, "raman_active": true, "kinetic_energy": "F 95%"}, {"frequency_cm-1": 107, "symmetry": "B (⊥ b)", "relative_intensity": 7, "raman_active": true, "kinetic_energy": "F 53%, Ba 31%"}, {"frequency_cm-1": 144, "symmetry": "B (⊥ b)", "relative_intensity": 7, "raman_active": true, "kinetic_energy": "Cu 33%, Co 33%, F 31%"}, {"frequency_cm-1": 158, "symmetry": "A (∥ b)", "relative_intensity": 6, "raman_active": true, "kinetic_energy": "F 83%"}, {"frequency_cm-1": 165, "symmetry": "B (⊥ b)", "relative_intensity": 39, "raman_active": true, "kinetic_energy": "F 60%, Cu 35%"}, {"frequency_cm-1": 177, "symmetry": "B (⊥ b)", "relative_intensity": 24, "raman_active": true, "kinetic_energy": "F 80%"}, {"frequency_cm-1": 198, "symmetry": "A (∥ b)", "relative_intensity": 1, "raman_active": true, "kinetic_energy": "F 94%"}, {"frequency_cm-1": 200, "symmetry": "B (⊥ b)", "relative_intensity": 10, "raman_active": true, "kinetic_energy": "F 46%, Ba 29%"}, {"frequency_cm-1": 210, "symmetry": "A (∥ b)", "relative_intensity": 3, "raman_active": true, "kinetic_energy": "F 74%, Co 22%"}, {"frequency_cm-1": 242, "symmetry": "A (∥ b)", "relative_intensity": 0, "raman_active": true, "kinetic_energy": "F 48%, Cu 30%, Co 23%"}, {"frequency_cm-1": 251, "symmetry": "B (⊥ b)", "relative_intensity": 24, "raman_active": true, "kinetic_energy": "F 45%, Co 41%"}, {"frequency_cm-1": 275, "symmetry": "B (⊥ b)", "relative_intensity": 14, "raman_active": true, "kinetic_energy": "F 95%", "motion": "stretches Co–F"}, {"frequency_cm-1": 291, "symmetry": "A (∥ b)", "relative_intensity": 13, "raman_active": true, "kinetic_energy": "F 95%", "motion": "stretches Co–F"}, {"frequency_cm-1": 306, "symmetry": "B (⊥ b)", "relative_intensity": 5, "raman_active": true, "kinetic_energy": "F 98%"}, {"frequency_cm-1": 349, "symmetry": "B (⊥ b)", "relative_intensity": 58, "raman_active": true, "kinetic_energy": "F 81%, Co 18%", "motion": "stretches Co–F"}, {"frequency_cm-1": 362, "symmetry": "A (∥ b)", "relative_intensity": 100, "raman_active": true, "kinetic_energy": "F 76%, Co 18%", "motion": "stretches Co–F"}, {"frequency_cm-1": 390, "symmetry": "B (⊥ b)", "relative_intensity": 86, "raman_active": true, "kinetic_energy": "F 70%, Co 28%", "motion": "stretches Co–F"}, {"frequency_cm-1": 421, "symmetry": "A (∥ b)", "relative_intensity": 10, "raman_active": true, "kinetic_energy": "F 99%", "motion": "stretches Co–F"}, {"frequency_cm-1": 446, "symmetry": "B (⊥ b)", "relative_intensity": 69, "raman_active": true, "kinetic_energy": "F 70%, Cu 30%", "motion": "stretches Cu–F"}, {"frequency_cm-1": 446, "symmetry": "A (∥ b)", "relative_intensity": 25, "raman_active": true, "kinetic_energy": "F 82%, Cu 17%", "motion": "stretches Cu–F"}, {"frequency_cm-1": 474, "symmetry": "A (∥ b)", "relative_intensity": 21, "raman_active": true, "kinetic_energy": "F 92%", "motion": "stretches Cu–F"}]}, "ground_state": {"method": "r²SCAN+U", "program": "dft", "energy_above_hull_meV_per_atom": 41, "magnetic_order": "antiferromagnetic"}, "notes_on_the_results": {"notes": ["The second strongest line, at 390 cm⁻¹, is 86% as strong as the strongest, so a small error could make them change places.", "The Born charges, as means over directions and each element's atoms, are 2.67 for Ba, 2.00 for Cu, 2.11 for Co and −1.13 for F. A line's dipole needn't follow from the mean Born charges, since their principal values run from −1.59 to −0.57 for F.", "The remaining notes are on the crystal's structure and ground state.", "The crystal has moments on Cu, which has no U, and in our tests on such compounds the gap in r²SCAN+U was typically a third of HSE06's."]}, "run_times": {"this_property": ["r²SCAN+U finite-difference Γ-point phonons with their ground state (18 atoms, 60 k-points, spin-polarised): 8.0 min on 16 vCPUs (AMD EPYC).", "r²SCAN+U single point with Berry-phase polarisation, 28 runs (18 atoms, 96 k-points, spin-polarised): 11 s to 1.8 min each on 16 vCPUs, summing to 25 min.", "HSE06 single point (18 atoms, 24 k-points, spin-polarised): 4.3 min on 16 vCPUs (AMD EPYC).", "HSE06 DFPT permittivity and Born charges with their ground state (18 atoms, 24 k-points, further k-points of its own for the field's response, spin-polarised): 3.6 min on 32 vCPUs (Intel Xeon).", "Together these used 12 vCPU-hours."]}}